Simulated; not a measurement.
{"formula": "Ca4AgZn3", "space_group": "Pmm2", "property": "plasma frequency and Fermi velocity", "method": {"name": "r²SCAN", "program": "The DFT code and BoltzTraP2 26.3.1", "known_error": "In our tests on 28 metals, its plasma frequencies missed the measured ones by 13% in the median and were mostly too high, most of all in the magnets Fe and FeSn, at 1.7 and 2.6 times the measured."}, "notes": ["BoltzTraP2 interpolated the bands from 1144 irreducible k-points. The sums over the Fermi surface are at 300 K, without spin–orbit coupling. The plasma frequency is Drude's, unscreened. All electrons are taken to have one mean free path λ, which isn't calculated. Correlations that make electrons heavier are left out."], "structure": {"cell": {"a": 4.251, "b": 4.417, "c": 11.246}, "sites": [["Ca", "1a", 0, 0, 0], ["Ca", "1b", 0, 0.5, 0.2879], ["Ca", "1c", 0.5, 0, 0.498], ["Ca", "1d", 0.5, 0.5, 0.7892], ["Ag", "1a", 0, 0, 0.7097], ["Zn", "1b", 0, 0.5, 0.5774], ["Zn", "1c", 0.5, 0, 0.2053], ["Zn", "1d", 0.5, 0.5, 0.0824]], "relaxed_in": "r²SCAN", "starting_structure": "a calculated one from the Alexandria database"}, "values": {"plasma_frequency_eV": 4.48, "rms_fermi_velocity_1e5_m_per_s": 5.56, "resistivity_times_mean_free_path_1e-16_ohm_m2": 14.5, "lowest_plasma_frequency_eV": 3.49, "highest_plasma_frequency_eV": 5.4, "resistivity_times_mean_free_path_along_best_axis_1e-16_ohm_m2": 10.3, "resistivity_times_mean_free_path_along_worst_axis_1e-16_ohm_m2": 23.4}, "ground_state": {"method": "r²SCAN", "program": "dft", "energy_above_hull_meV_per_atom": 7, "magnetic_order": "none"}, "notes_on_the_results": {"notes": ["The plasma frequency is 5.40 eV along b, 4.35 along a and 3.49 along c, with a root mean square of 4.48. On their own k-mesh, these sums have 0.66 states per eV and atom at the Fermi level.", "The resistivity times λ is 10.3 × 10⁻¹⁶ Ω m² along b, 15.1 along a and 23.4 along c, with a harmonic mean of 14.5."]}, "run_times": {"this_property": ["r²SCAN single point with band energies (8 atoms, 200 k-points, bands at 72 k-points): 33 s on 4 vCPUs (AMD EPYC).", "r²SCAN single point with band energies, 6 runs (8 atoms, 200 k-points): from 17 s (bands at 180 k-points) to 39 s (bands at 1,144 k-points) on 16 vCPUs (AMD EPYC), summing to 2.7 min.", "BoltzTraP2, band interpolation and Boltzmann transport, 4 runs (8 atoms, 8 bands): from 6 s (72 irreducible k-points) to 10 s (1,144 irreducible k-points) on 4 vCPUs, summing to 30 s.", "Together these used 48 vCPU-minutes."]}}